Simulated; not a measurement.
{"formula": "Cs2Sb", "space_group": "Pnma", "property": "relaxed structure and ground state", "method": {"name": "r²SCAN", "program": "dft", "spin_orbit_shift_from": {"band gap": "r²SCAN+SOC", "formation energy": "r²SCAN+SOC"}, "in_general": "The crystal is relaxed with density functional theory in a plane-wave PAW code, using r²SCAN, a meta-GGA functional, with spin. DFT starts from a learned potential's guess (PET-MAD or PET-OMat) where that lies near the starting structure, and from the starting structure too where the guess goes far. A few collinear magnetic orders are tried wherever a moment survives, and the relaxation keeps the starting symmetry unless such an order lowers it. All this is at 0 K, for perfectly ordered crystals, without zero-point energy, spin–orbit coupling, a Hubbard U or long-range dispersion forces."}, "values": {"volume_Å3_per_atom": 49.53, "density_g_per_cm3": 4.33, "formation_energy_eV_per_atom": -0.585, "cohesive_energy_eV_per_atom": 1.89, "band_gap_eV": 0.52, "least_direct_gap_eV": 0.58, "formation_energy_with_spin_orbit_eV_per_atom": -0.588, "band_gap_with_spin_orbit_eV": 0.46, "magnetic_order": "none"}, "structure": {"cell": {"a": 16.405, "b": 6.456, "c": 11.224}, "sites": [["Cs", "4c", 0.0138, 0.25, 0.1618], ["Cs", "4c", 0.2111, 0.25, 0.8986], ["Cs", "4c", 0.2595, 0.25, 0.2321], ["Cs", "4c", 0.4432, 0.25, 0.9091], ["Sb", "4c", 0.1661, 0.25, 0.555], ["Sb", "4c", 0.3434, 0.25, 0.5835]], "relaxed_in": "r²SCAN", "starting_structure": "a measured one from the Crystallography Open Database", "before_relaxation": {"space_group": "Pnma", "cell": {"a": 15.985, "b": 6.319, "c": 10.995}, "sites": [["Cs", "4c", 0.0065, 0.25, 0.1743], ["Cs", "4c", 0.2044, 0.25, 0.9059], ["Cs", "4c", 0.2561, 0.25, 0.2398], ["Cs", "4c", 0.4393, 0.25, 0.9136], ["Sb", "4c", 0.1618, 0.25, 0.5629], ["Sb", "4c", 0.3436, 0.25, 0.5916]]}}, "measured": ["Measured at an unlisted temperature: a = 15.985 Å, b = 6.319 Å and c = 10.995 Å (Hirschle and Röhr, Zeitschrift für anorganische und allgemeine Chemie 626, 1992, 2000; COD 1526333). The relaxed volume is 7.0% larger. In the measured cell, the relaxed fractional coordinates put every atom within 0.18 Å of its measured place."], "notes_on_the_results": {"notes": ["Relaxed Cs₂Sb: space group Pnma, 24 atoms in the primitive cell, 49.53 Å³ per atom, 4.33 g/cm³", "Neighbours: Cs1 has 3 Sb (1 at 3.92 and 2 at 4.08 Å) and 10 Cs at 4.11 to 4.95 Å. Cs2 has 7 Cs (4 at 3.76 to 3.83, 1 at 4.38 and 2 at 4.95 Å) and 6 Sb at 3.93 to 4.19 Å. Cs3 has 6 Cs at 3.76 to 4.71 Å and 6 Sb at 3.94 to 4.18 Å. Cs4 has 4 Sb (1 at 3.68, 1 at 4.01 and 2 at 4.04 Å) and 9 Cs at 3.81 to 5.04 Å. Sb1 has 1 Sb at 2.93 Å and 9 Cs at 3.68 to 4.19 Å. Sb2 has 1 Sb at 2.93 Å and 10 Cs at 3.92 to 4.18 Å.", "DFT ends in this structure both from the starting structure and from a learned potential's guess.", "Formation energy: −0.585 eV per atom, from bcc Cs (space group Im-3m) and rhombohedral Sb (space group R-3m).", "Magnetism: no moments survive from a start with parallel spins.", "Band gap (r²SCAN): 0.52 eV, indirect, from a point near k = (0.34, 0.26, 0) to Γ. At their nearest, the two edges' k-points lie 0.29 Å⁻¹ apart. The least direct gap is 0.58 eV, at Γ. Here k is in the reciprocal axes of the conventional cell.", "Band gap in r²SCAN, with spin–orbit coupling: 0.46 eV, against 0.52 eV without it. With it the gap is direct, or nearly so.", "In r²SCAN the coupling lowers the formation energy by 0.003 eV per atom, to −0.588."]}, "run_times": {"this_calculation": ["r²SCAN single point, 3 runs (24 atoms): from 19 s (12 k-points) to 45 s (8 k-points, spin-polarised) on 4 vCPUs (AMD EPYC), summing to 1.8 min.", "r²SCAN relaxation, 3 runs (24 atoms): from 18 s (36 k-points, 2 steps) to 59 s (12 k-points, 5 steps) on 16 vCPUs, summing to 2.1 min.", "r²SCAN single point with band energies, 3 runs (24 atoms, 24 k-points): from 27 s (bands at 24 k-points) to 64 s (bands at 20 k-points) on 16 vCPUs (AMD EPYC), summing to 2.0 min.", "r²SCAN+SOC single point with band energies (24 atoms, 12 k-points, bands at 14 k-points): 82 s on 16 vCPUs (AMD EPYC).", "Together these used 96 vCPU-minutes."]}}